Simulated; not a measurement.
{"formula": "Ta6CoGa2", "space_group": "P-62m", "property": "plasma frequency and Fermi velocity", "method": {"name": "r²SCAN", "program": "The DFT code and BoltzTraP2 26.3.1", "known_error": "In our tests on 28 metals, its plasma frequencies missed the measured ones by 13% in the median and were mostly too high, most of all in the magnets Fe and FeSn, at 1.7 and 2.6 times the measured."}, "notes": ["BoltzTraP2 interpolated the bands from 132 irreducible k-points. The sums over the Fermi surface are at 300 K, without spin–orbit coupling. The plasma frequency is Drude's, unscreened. All electrons are taken to have one mean free path λ, which isn't calculated. Correlations that make electrons heavier are left out.", "The remaining notes are on the crystal's structure and ground state.", "r²SCAN puts the magnetic metals Cr, Fe and Co too low in energy beside many of their compounds, so one that has been made can seem unstable, most of all where that element is among its competing phases."], "structure": {"cell": {"a": 7.136, "c": 3.351}, "sites": [["Ta", "3f", 0.4072, 0, 0], ["Ta", "3g", 0.7483, 0, 0.5], ["Co", "1a", 0, 0, 0], ["Ga", "2d", "1/3", "2/3", 0.5]], "relaxed_in": "r²SCAN", "starting_structure": "a calculated one from the Open Quantum Materials Database"}, "values": {"plasma_frequency_eV": 3.68, "rms_fermi_velocity_1e5_m_per_s": 4.0, "resistivity_times_mean_free_path_1e-16_ohm_m2": 15.6, "lowest_plasma_frequency_eV": 2.04, "highest_plasma_frequency_eV": 5.68, "resistivity_times_mean_free_path_along_best_axis_1e-16_ohm_m2": 6.7, "resistivity_times_mean_free_path_along_worst_axis_1e-16_ohm_m2": 47.0}, "ground_state": {"method": "r²SCAN", "program": "dft", "energy_above_hull_meV_per_atom": 22, "magnetic_order": "none"}, "notes_on_the_results": {"notes": ["The plasma frequency is 2.04 eV in the ab plane and 5.68 along c, with a root mean square of 3.68. On their own k-mesh, these sums have 0.53 states per eV and atom at the Fermi level.", "The resistivity times λ is 47.0 × 10⁻¹⁶ Ω m² in the ab plane and 6.70 along c, with a harmonic mean of 15.6."]}, "run_times": {"this_property": ["r²SCAN single point with band energies, 2 runs (9 atoms, 432 k-points): 22 s (bands at 64 k-points) and 24 s (bands at 132 k-points) on 4 vCPUs (AMD EPYC).", "r²SCAN single point with band energies (9 atoms, 432 k-points, bands at 320 k-points): 21 s on 16 vCPUs (AMD EPYC).", "BoltzTraP2, band interpolation and Boltzmann transport, 2 runs (9 atoms, 9 bands): 6 s (64 irreducible k-points) and 6 s (132 irreducible k-points) on 4 vCPUs (AMD EPYC).", "Together these used 9.5 vCPU-minutes."]}}